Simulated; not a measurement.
{"formula": "CsTiBr4", "space_group": "C2/c", "property": "Bader charges", "method": {"name": "r²SCAN+U+rVV10 (U = 1.4 eV on Ti), with Bader's analysis of the density", "program": "our DFT code", "known_error": "In our tests on over 100 crystals, our DFT code's and VASP's mean charges of an element differed by 0.01 e in the median, and by about 0.3 e at most, in perchlorates, where our DFT code's match a calculation with all the electrons."}, "notes": ["A Bader charge is not an oxidation state: in a salt it's usually smaller, and in an alloy it also counts how the atoms share the space.", "Our own script averages the atoms' charges, and gives any maximum of the density on a bond between two like atoms of a non-metal or metalloid to those atoms.", "The remaining notes are on the crystal's structure and ground state.", "In our tests on five chlorides and bromides, the gap in r²SCAN with a U was up to 1.5 eV too narrow.", "r²SCAN+U+rVV10 can choose the wrong magnetic order, or give one to a crystal that really has none.", "A U can give moments to a compound with one d electron that really has none, as it does the metal SrVO₃, and VO₂, whose ions really pair."], "caution": "The crystal's structure or ground state is in some doubt; see the notes after the results.", "values": {"mean_charges_e": {"Cs": 0.87, "Ti": 1.79, "Br": -0.67}, "mean_basin_volumes_Å3": {"Cs": 39.3, "Ti": 10.8, "Br": 38.2}}, "structure": {"cell": {"a": 8.478, "b": 13.867, "c": 7.964, "beta": 106.66}, "sites": [["Cs", "4e", 0, 0.167, 0.25], ["Ti", "4e", 0, 0.4897, 0.25], ["Br", "8f", 0.0055, 0.3717, 0.5287], ["Br", "8f", 0.1977, 0.0405, 0.6619]], "relaxed_in": "r²SCAN+U+rVV10 (U = 1.4 eV on Ti)", "starting_structure": "a calculated one from the Alexandria database"}, "ground_state": {"method": "r²SCAN+U+rVV10", "program": "our DFT code", "energy_above_hull_meV_per_atom": 82, "magnetic_order": "ferromagnetic", "kind_of_order_is_decided_in_this_method": false}, "notes_on_the_results": {"notes": ["The basins leave out 10% of the cell, where the density is under 0.001 electrons per bohr³.", "The remaining notes are on the crystal's structure and ground state.", "The crystal's relaxation moved far from the starting structure.", "The magnetic order is undecided, since the lowest states are too close to rank with confidence."]}, "run_times": {"this_property": ["Our DFT code, r²SCAN+U+rVV10 single point with Bader charges (12 atoms, 96 k-points, spin-polarised): 39 s on 16 vCPUs (Intel Xeon)."]}}